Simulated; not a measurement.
{"formula": "K3AcNb2O8", "space_group": "P-3m1", "property": "band gap", "method": {"name": "HSE06, without phonons or spin–orbit coupling, but for the values that name the coupling", "program": "dft"}, "notes": ["The change that spin–orbit coupling makes to the gap is from HSE06 made self-consistent with it."], "structure": {"cell": {"a": 6.358, "c": 7.822}, "sites": [["K", "1a", 0, 0, 0], ["K", "2d", "1/3", "2/3", 0.3299], ["Ac", "1b", 0, 0, 0.5], ["Nb", "2d", "1/3", "2/3", 0.7861], ["O", "2d", "1/3", "2/3", 0.0152], ["O", "6i", 0.1759, 0.8241, 0.6961]], "relaxed_in": "r²SCAN", "starting_structure": "a calculated one from the Alexandria database"}, "values": {"band_gap_eV": 5.63, "gap_type": "indirect", "valence_top_at": "M", "conduction_bottom_at": "Γ", "least_direct_gap_eV": 5.68, "least_direct_gap_at": "Γ", "band_gap_with_spin_orbit_eV": 5.63, "gap_type_with_spin_orbit": "indirect, but nearly direct", "least_direct_gap_with_spin_orbit_eV": 5.66}, "ground_state": {"method": "r²SCAN", "program": "dft", "energy_above_hull_meV_per_atom": 62, "band_gap_eV": 4.74, "band_gap_with_spin_orbit_eV": 4.74, "magnetic_order": "none"}, "notes_on_the_results": {"on_the_method": {"known_error": "In our tests on 35 oxides of early transition metals to which it gave over 4 eV, HSE06's gap was always wider than the measured one, mostly an edge of absorption, by 1.0 eV on average."}}, "run_times": {"this_property": ["HSE06 single point with band energies, 2 runs (14 atoms, 18 k-points): 9 s (bands at 1 k-point) and 24 s (bands at 2 k-points) on 16 vCPUs (Intel Xeon).", "HSE06+SOC single point with band energies (14 atoms, 18 k-points, bands at 1 k-point): 2.6 min on 32 vCPUs (Intel Xeon).", "Together these used 91 vCPU-minutes."]}}